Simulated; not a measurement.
{"material": "Mg(0001) on Ti₅Si₃(10−10) (Mn₅Si₃ structure)", "family": "metal films on silicides and a germanide", "design": {"metal": "Mg(0001)", "substrate": "Ti5Si3(10-10)"}, "interface": "Mg(0001) on Ti₅Si₃(10−10) (Mn₅Si₃ structure)", "metal_structure": "hcp", "model": "A clean film on a clean face, at 0 K. It is strained to a common cell with at least six of its atoms to a layer, and never to a smaller one or a multiple of that, even where the two lattices match, so it usually meets the face at many different sites. The work of adhesion is the work to part them, or twice the metal's surface energy if that is less. The contact angle follows from it by the Young–Dupré equation.", "method": "r²SCAN+rVV10 with PAW at 450 eV, in the DFT code. The learned potential PET-MAD searched for the face's reconstruction and the film's placing, and DFT relaxed the lowest that it found, with the ceramic's lower half held and the film's outer layers rigid. There is no dipole correction. Each material's crystal and surface energy, and an insulator's band edges, were calculated once beforehand, and aren't among this design's timed runs.", "check_against_measurements": {"summary": "No measurement of wetting was found for these crystals, so the values are unchecked. On insulating oxides and halides, the same method's changes were 0.73 J/m² off, against 0.84 for predicting none.", "properties": {}}, "known_limit": "The work to part is the strained film's, while the metal's surface energy is the unstrained one. The contact angle, the cap on the work of adhesion and any interface energy therefore mix the two, and may be biased where the strain changes the film's area by over 5%, as it does in this cell. The size of that bias wasn't calculated.", "warnings": ["To fit the cell, the film is strained by over 7% in one direction, far more than a thick film would hold. The work to part is that strained film's, while the metal's surface energy, which sets the contact angle and caps the work of adhesion, is the unstrained one."], "work_of_adhesion_J_per_m2": 1.33, "work_to_part_J_per_m2": 1.94, "work_to_part_before_sides_relax_J_per_m2": 2.1, "work_to_part_by_PET_MAD_J_per_m2": 1.77, "given_back_as_sides_relax_J_per_m2": {"film": 0.09, "ceramic": 0.07}, "contact_angle_degrees": 0, "metal_surface_energy_J_per_m2": 0.66, "ceramic_surface_energy_mean_of_both_faces_J_per_m2": 2.5, "first_layer_above_highest_ceramic_atom_angstrom": 2.17, "first_layer_to_nearest_ceramic_atom": {"Mg–Si": {"least_angstrom": 2.59, "mean_angstrom": 2.79, "film_atoms": 14, "film_atoms_near_the_least": 10, "near_means_within_angstrom": 0.35}, "Mg–Ti": {"least_angstrom": 2.81, "mean_angstrom": 3.04, "film_atoms": 14, "film_atoms_near_the_least": 10, "near_means_within_angstrom": 0.35}}, "in_the_top_angstrom_of_a_cell_of_the_bare_face": "2 Si and 4 Ti", "area_angstrom2": 113.7, "film_principal_strains": [0.0004, -0.0751], "angle_as_laid_between_film_shortest_in_plane_bond_and_face_shortest_repeat_degrees": 32.0, "k_mesh": [5, 1, 1], "crystals": ["Ti₅Si₃ is indexed in P63/mcm, with a = 7.432 Å, c = 5.100 Å, as DFT relaxed it. It started from the Crystallography Open Database's entry 1541130, which PET-MAD relaxed first."], "structure_relaxed_by_PET_MAD": {"cell_angstrom": [[0.0, 5.1, 0.0], [-22.295, 0.0, 0.0], [0.0, 0.0, 32.512]], "elements": ["Si", "Si", "Si", "Si", "Si", "Si", "Ti", "Ti", "Ti", "Ti", "Ti", "Ti", "Ti", "Ti", "Ti", "Ti", "Ti", "Ti", "Si", "Si", "Si", "Ti", "Ti", "Ti", "Ti", "Ti", "Ti", "Si", "Si", "Si", "Ti", "Ti", "Ti", "Ti", "Ti", "Ti", "Ti", "Ti", "Ti", "Ti", "Ti", "Ti", "Si", "Si", "Si", "Si", "Si", "Si", "Si", "Si", "Si", "Si", "Si", "Si", "Ti", "Ti", "Ti", "Ti", "Ti", "Ti", "Ti", "Ti", "Ti", "Ti", "Ti", "Ti", "Si", "Si", "Si", "Ti", "Ti", "Ti", "Ti", "Ti", "Ti", "Si", "Si", "Si", "Ti", "Ti", "Ti", "Ti", "Ti", "Ti", "Ti", "Ti", "Ti", "Ti", "Ti", "Ti", "Si", "Si", "Si", "Si", "Si", "Si", "Mg", "Mg", "Mg", "Mg", "Mg", "Mg", "Mg", "Mg", "Mg", "Mg", "Mg", "Mg", "Mg", "Mg", "Mg", "Mg", "Mg", "Mg", "Mg", "Mg", "Mg", "Mg", "Mg", "Mg", "Mg", "Mg", "Mg", "Mg", "Mg", "Mg", "Mg", "Mg", "Mg", "Mg", "Mg", "Mg", "Mg", "Mg", "Mg", "Mg", "Mg", "Mg", "Mg", "Mg", "Mg", "Mg", "Mg", "Mg", "Mg", "Mg", "Mg", "Mg", "Mg", "Mg", "Mg", "Mg"], "positions_angstrom": [[-5.969, 1.273, 5.5], [-13.401, 1.273, 5.5], [-20.832, 1.273, 5.5], [-1.464, 3.825, 5.5], [-8.896, 3.825, 5.5], [-16.328, 3.825, 5.5], [-3.716, 5.099, 5.896], [-11.148, 5.099, 5.896], [-18.58, 5.099, 5.896], [-3.718, 2.549, 5.88], [-11.15, 2.549, 5.88], [-18.581, 2.549, 5.88], [-6.492, 3.821, 6.388], [-13.923, 3.821, 6.388], [-21.355, 3.821, 6.388], [-0.942, 1.277, 6.388], [-8.374, 1.277, 6.388], [-15.805, 1.277, 6.388], [-4.537, 3.82, 8.013], [-11.969, 3.82, 8.013], [-19.401, 3.82, 8.013], [-5.578, 1.273, 8.05], [-13.01, 1.273, 8.05], [-20.442, 1.273, 8.05], [-1.857, 3.827, 8.05], [-9.289, 3.827, 8.05], [-16.721, 3.827, 8.05], [-2.897, 1.278, 8.013], [-10.329, 1.278, 8.013], [-17.76, 1.278, 8.013], [-0.925, 1.276, 9.636], [-8.357, 1.276, 9.636], [-15.789, 1.276, 9.636], [-6.508, 3.825, 9.636], [-13.94, 3.825, 9.636], [-21.372, 3.825, 9.636], [-3.716, 5.1, 10.157], [-11.148, 5.1, 10.157], [-18.58, 5.1, 10.157], [-3.716, 2.55, 10.16], [-11.148, 2.55, 10.16], [-18.58, 2.55, 10.16], [-1.457, 3.825, 10.553], [-8.889, 3.825, 10.553], [-16.321, 3.825, 10.553], [-5.974, 1.275, 10.553], [-13.406, 1.275, 10.553], [-20.838, 1.275, 10.553], [-2.254, 1.273, 11.931], [-9.701, 1.273, 11.941], [-17.126, 1.284, 11.939], [-5.174, 3.825, 11.933], [-12.598, 3.834, 11.94], [-20.023, 3.823, 11.942], [0.018, 0.0, 12.326], [-7.444, -0.006, 12.325], [-14.856, 0.024, 12.347], [0.017, 2.542, 12.324], [-7.445, 2.552, 12.328], [-14.866, 2.573, 12.349], [-2.772, 3.819, 12.869], [-10.214, 3.819, 12.878], [-17.644, 3.831, 12.87], [-4.652, 1.273, 12.866], [-12.077, 1.283, 12.866], [-19.507, 1.27, 12.873], [-0.736, 3.812, 14.465], [-8.232, 3.816, 14.513], [-15.678, 3.878, 14.508], [-1.851, 1.263, 14.452], [-9.346, 1.272, 14.472], [-16.757, 1.319, 14.469], [-5.567, 3.819, 14.455], [-12.956, 3.865, 14.468], [-20.368, 3.818, 14.472], [-6.68, 1.264, 14.466], [-14.035, 1.32, 14.506], [-21.483, 1.261, 14.51], [-4.67, 1.28, 15.943], [-12.114, 1.461, 16.257], [-19.55, 1.357, 16.182], [-2.734, 3.824, 15.941], [-10.143, 3.91, 16.21], [-17.577, 4.015, 16.276], [-0.063, 5.069, 16.686], [-7.34, 5.056, 16.671], [-14.965, 5.198, 16.644], [-0.062, 2.503, 16.67], [-7.336, 2.526, 16.684], [-14.733, 2.648, 16.637], [-5.052, 3.815, 16.941], [-12.586, 4.08, 16.95], [-20.076, 3.901, 16.988], [-2.347, 1.257, 16.947], [-9.616, 1.358, 16.99], [-17.111, 1.53, 16.954], [-23.504, 5.828, 19.327], [-21.876, 8.362, 19.386], [-26.85, 5.805, 18.879], [-25.072, 8.367, 18.867], [-30.057, 5.811, 19.394], [-28.436, 8.366, 19.318], [-33.248, 5.454, 19.071], [-31.496, 8.27, 19.043], [-36.256, 5.473, 19.262], [-34.77, 7.934, 19.224], [-39.475, 5.389, 19.24], [-37.991, 8.026, 19.262], [-42.74, 5.718, 19.032], [-41.002, 8.011, 19.065], [-25.191, 6.358, 21.73], [-23.588, 8.883, 21.813], [-28.325, 6.329, 21.814], [-26.725, 8.908, 21.715], [-31.594, 6.321, 21.835], [-29.977, 8.867, 21.85], [-34.72, 6.268, 21.827], [-33.136, 8.847, 21.743], [-37.896, 6.262, 21.84], [-36.309, 8.81, 21.839], [-41.073, 6.308, 21.75], [-39.485, 8.824, 21.834], [-21.934, 6.325, 21.851], [-42.613, 8.883, 21.821], [-23.563, 5.665, 24.449], [-21.97, 8.215, 24.449], [-26.748, 5.665, 24.449], [-25.155, 8.215, 24.449], [-29.933, 5.665, 24.449], [-28.34, 8.215, 24.449], [-33.118, 5.665, 24.449], [-31.525, 8.215, 24.449], [-36.303, 5.665, 24.449], [-34.71, 8.215, 24.449], [-39.488, 5.665, 24.449], [-37.895, 8.215, 24.449], [-42.673, 5.665, 24.449], [-41.08, 8.215, 24.449], [-25.155, 6.515, 27.012], [-23.562, 9.065, 27.012], [-28.34, 6.515, 27.012], [-26.748, 9.065, 27.012], [-31.525, 6.515, 27.012], [-29.933, 9.065, 27.012], [-34.71, 6.515, 27.012], [-33.118, 9.065, 27.012], [-37.895, 6.515, 27.012], [-36.303, 9.065, 27.012], [-41.08, 6.515, 27.012], [-39.488, 9.065, 27.012], [-21.97, 6.515, 27.012], [-42.673, 9.065, 27.012]]}, "structure_relaxed_by_DFT": {"cell_angstrom": [[0.0, 5.1, 0.0], [-22.295, 0.0, 0.0], [0.0, 0.0, 32.512]], "elements": ["Si", "Si", "Si", "Si", "Si", "Si", "Ti", "Ti", "Ti", "Ti", "Ti", "Ti", "Ti", "Ti", "Ti", "Ti", "Ti", "Ti", "Si", "Si", "Si", "Ti", "Ti", "Ti", "Ti", "Ti", "Ti", "Si", "Si", "Si", "Ti", "Ti", "Ti", "Ti", "Ti", "Ti", "Ti", "Ti", "Ti", "Ti", "Ti", "Ti", "Si", "Si", "Si", "Si", "Si", "Si", "Si", "Si", "Si", "Si", "Si", "Si", "Ti", "Ti", "Ti", "Ti", "Ti", "Ti", "Ti", "Ti", "Ti", "Ti", "Ti", "Ti", "Si", "Si", "Si", "Ti", "Ti", "Ti", "Ti", "Ti", "Ti", "Si", "Si", "Si", "Ti", "Ti", "Ti", "Ti", "Ti", "Ti", "Ti", "Ti", "Ti", "Ti", "Ti", "Ti", "Si", "Si", "Si", "Si", "Si", "Si", "Mg", "Mg", "Mg", "Mg", "Mg", "Mg", "Mg", "Mg", "Mg", "Mg", "Mg", "Mg", "Mg", "Mg", "Mg", "Mg", "Mg", "Mg", "Mg", "Mg", "Mg", "Mg", "Mg", "Mg", "Mg", "Mg", "Mg", "Mg", "Mg", "Mg", "Mg", "Mg", "Mg", "Mg", "Mg", "Mg", "Mg", "Mg", "Mg", "Mg", "Mg", "Mg", "Mg", "Mg", "Mg", "Mg", "Mg", "Mg", "Mg", "Mg", "Mg", "Mg", "Mg", "Mg", "Mg", "Mg"], "positions_angstrom": [[-5.969, 1.273, 5.5], [-13.401, 1.273, 5.5], [-20.832, 1.273, 5.5], [-1.464, 3.825, 5.5], [-8.896, 3.825, 5.5], [-16.328, 3.825, 5.5], [-3.716, 5.099, 5.896], [-11.148, 5.099, 5.896], [-18.58, 5.099, 5.896], [-3.718, 2.549, 5.88], [-11.15, 2.549, 5.88], [-18.581, 2.549, 5.88], [-6.492, 3.821, 6.388], [-13.923, 3.821, 6.388], [-21.355, 3.821, 6.388], [-0.942, 1.277, 6.388], [-8.374, 1.277, 6.388], [-15.805, 1.277, 6.388], [-4.537, 3.82, 8.013], [-11.969, 3.82, 8.013], [-19.401, 3.82, 8.013], [-5.578, 1.273, 8.05], [-13.01, 1.273, 8.05], [-20.442, 1.273, 8.05], [-1.857, 3.827, 8.05], [-9.289, 3.827, 8.05], [-16.721, 3.827, 8.05], [-2.897, 1.278, 8.013], [-10.329, 1.278, 8.013], [-17.76, 1.278, 8.013], [-0.925, 1.276, 9.636], [-8.357, 1.276, 9.636], [-15.789, 1.276, 9.636], [-6.508, 3.825, 9.636], [-13.94, 3.825, 9.636], [-21.372, 3.825, 9.636], [-3.716, 5.1, 10.157], [-11.148, 5.1, 10.157], [-18.58, 5.1, 10.157], [-3.716, 2.55, 10.16], [-11.148, 2.55, 10.16], [-18.58, 2.55, 10.16], [-1.457, 3.825, 10.553], [-8.889, 3.825, 10.553], [-16.321, 3.825, 10.553], [-5.974, 1.275, 10.553], [-13.406, 1.275, 10.553], [-20.838, 1.275, 10.553], [-2.26, 1.272, 11.931], [-9.7, 1.27, 11.94], [-17.128, 1.287, 11.942], [-5.171, 3.824, 11.93], [-12.598, 3.838, 11.941], [-20.027, 3.82, 11.939], [0.007, -0.001, 12.316], [-7.437, -0.002, 12.32], [-14.858, 0.029, 12.345], [0.006, 2.548, 12.318], [-7.438, 2.55, 12.318], [-14.868, 2.579, 12.346], [-2.787, 3.825, 12.855], [-10.213, 3.824, 12.875], [-17.648, 3.84, 12.874], [-4.643, 1.275, 12.853], [-12.079, 1.291, 12.869], [-19.514, 1.274, 12.869], [-0.763, 3.825, 14.452], [-8.216, 3.81, 14.488], [-15.672, 3.886, 14.502], [-1.872, 1.274, 14.443], [-9.315, 1.266, 14.457], [-16.742, 1.333, 14.451], [-5.555, 3.826, 14.441], [-12.978, 3.883, 14.45], [-20.409, 3.815, 14.456], [-6.661, 1.276, 14.454], [-14.048, 1.332, 14.501], [-21.509, 1.258, 14.482], [-4.654, 1.291, 15.934], [-12.113, 1.453, 16.195], [-19.554, 1.339, 16.078], [-2.765, 3.839, 15.932], [-10.152, 3.892, 16.114], [-17.595, 4.009, 16.205], [-0.058, 5.07, 16.632], [-7.352, 5.066, 16.613], [-14.956, 5.202, 16.634], [-0.066, 2.513, 16.612], [-7.351, 2.523, 16.635], [-14.761, 2.651, 16.631], [-5.068, 3.827, 16.94], [-12.588, 4.072, 16.942], [-20.08, 3.88, 16.968], [-2.346, 1.271, 16.946], [-9.627, 1.341, 16.969], [-17.128, 1.523, 16.943], [-23.495, 5.77, 19.286], [-21.846, 8.314, 19.328], [-26.842, 5.752, 18.854], [-25.096, 8.313, 18.851], [-30.09, 5.754, 19.339], [-28.453, 8.302, 19.284], [-33.274, 5.428, 19.026], [-31.536, 8.227, 19.009], [-36.255, 5.429, 19.26], [-34.781, 7.903, 19.194], [-39.43, 5.358, 19.199], [-37.975, 7.978, 19.281], [-42.698, 5.686, 18.989], [-40.967, 7.996, 19.02], [-25.19, 6.391, 21.691], [-23.58, 8.909, 21.771], [-28.342, 6.359, 21.773], [-26.733, 8.94, 21.68], [-31.605, 6.364, 21.786], [-29.984, 8.904, 21.821], [-34.727, 6.305, 21.805], [-33.145, 8.89, 21.7], [-37.898, 6.288, 21.831], [-36.314, 8.839, 21.826], [-41.07, 6.34, 21.69], [-39.491, 8.855, 21.813], [-21.937, 6.352, 21.814], [-42.614, 8.914, 21.779], [-23.569, 5.63, 24.396], [-21.976, 8.18, 24.396], [-26.754, 5.63, 24.396], [-25.161, 8.18, 24.396], [-29.939, 5.63, 24.396], [-28.346, 8.18, 24.396], [-33.124, 5.63, 24.396], [-31.531, 8.18, 24.396], [-36.309, 5.63, 24.396], [-34.716, 8.18, 24.396], [-39.494, 5.63, 24.396], [-37.901, 8.18, 24.396], [-42.679, 5.63, 24.396], [-41.086, 8.18, 24.396], [-25.161, 6.48, 26.959], [-23.569, 9.03, 26.959], [-28.346, 6.48, 26.959], [-26.754, 9.03, 26.959], [-31.531, 6.48, 26.959], [-29.939, 9.03, 26.959], [-34.716, 6.48, 26.959], [-33.124, 9.03, 26.959], [-37.901, 6.48, 26.959], [-36.309, 9.03, 26.959], [-41.086, 6.48, 26.959], [-39.494, 9.03, 26.959], [-21.976, 6.48, 26.959], [-42.679, 9.03, 26.959]]}, "work_of_adhesion_is_capped": "The calculated work to part is larger than the metal's own work of cohesion, so the work of adhesion is the latter. The work to part is the interface's, and a margin of under about 0.1 J/m² doesn't settle which would break first.", "run_times": ["search of a film's placings with PET-MAD (152 atoms): 75 s on 16 vCPUs (Intel Xeon).", "r²SCAN+rVV10 relaxation of a slab, 5 runs (56 to 152 atoms): 26 to 230 s each on 16 vCPUs (AMD EPYC)."]}